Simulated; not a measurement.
{"series": "Capture at the levels of Be_Ga–Zn_Ga in wurtzite GaN", "what_changes": "the charge", "about": "These values are gathered from the members' own records, and the series may have further members that aren't given here. A pair of members is compared in the methods that have both. The methods disagree on it if two put it in opposite orders, each by more than any stated margin, and it's otherwise too close to tell if one is within that margin. Signs are counted likewise. A percentage is null where the mean size is within the margin. Agreement between methods doesn't show that they're right.", "quantities": [{"quantity": "the level above the valence band, in eV", "methods_and_checks": ["DFT, in supercells of 120 to 224 sites, with the screened hybrid HSE06, r²SCAN with 1/ε∞ of exact exchange (DD-r²SCAN), the middle-range hybrid HISS and plain r²SCAN. Each has its own band edges and its own curves, along the line between the two charges' minima. A small v is a vacancy. HSE06's levels passed their lab check, missing 55 measured ones, mostly in Si, Ge and GaN, by 0.13 eV on average (10% of the gap), while HISS's and r²SCAN's failed it. HSE06's differences within a host missed by 0.14 eV, nearly their own mean size, its only three in oxides were about 0.4 eV too shallow, and no gate oxide or silicon nitride was checked."], "members": [{"member": "(+1/0)", "note": "0 is never the stable charge.", "HSE06": 0.61, "DD-r²SCAN": 0.83, "r²SCAN": 0.06}, {"member": "(0/-1)", "note": "0 is never the stable charge. Its own record has further notes. It's outside the gap in r²SCAN.", "HSE06": 0.41, "DD-r²SCAN": 0.39, "HISS": 0.7, "r²SCAN": -0.46}, {"member": "(-1/-2)", "note": "Its own record has further notes.", "HSE06": 1.05, "DD-r²SCAN": 1.32, "HISS": 1.44, "r²SCAN": 0.68}]}, {"quantity": "the mean of the two charges' relaxation energies, in eV", "methods_and_checks": ["DFT, in supercells of 120 to 224 sites, with the screened hybrid HSE06, r²SCAN with 1/ε∞ of exact exchange (DD-r²SCAN), the middle-range hybrid HISS and plain r²SCAN. Each has its own band edges and its own curves, along the line between the two charges' minima. A small v is a vacancy. These missed their lab check: 20 in HSE06, mostly in GaN, were too large by 0.17 eV on average (53% of their mean), as an offset and not a factor, though changes within a host were good to 28%."], "members": [{"member": "(+1/0)", "note": "0 is never the stable charge. HSE06's, DD-r²SCAN's and r²SCAN's rest on an extended curve.", "HSE06": 1.08, "DD-r²SCAN": 1.14, "HISS": 1.23, "r²SCAN": 0.94}, {"member": "(0/-1)", "note": "0 is never the stable charge. Its own record has further notes. HSE06's rests on an extended curve. In HSE06 and DD-r²SCAN the relaxation energy of Be_Ga–Zn_Ga(0) is from a calculated point that the curves leave out, where the carrier has partly spread. In HISS the relaxation energy of Be_Ga–Zn_Ga(-1) is from a calculated point that the curves leave out, where the carrier has partly spread.", "HSE06": 2.13, "DD-r²SCAN": 2.08, "HISS": 2.51}, {"member": "(-1/-2)", "note": "Its own record has further notes. r²SCAN's rests on an extended curve.", "HSE06": 0.61, "DD-r²SCAN": 0.68, "HISS": 0.9, "r²SCAN": 0.29}], "agreement": {"margin": 0.03, "all methods": {"on_each_member's_sign": {"agree": 3, "disagree": 0}, "on_each_pair's_order": {"agree": 3, "disagree": 0}}, "DD-r²SCAN against HSE06": {"on_each_member's_sign": {"agree": 3, "disagree": 0}, "on_each_pair's_order": {"agree": 3, "disagree": 0}, "mean_difference": 0.0267, "mean_absolute_difference_as_percent_of_the_mean_size": 4.7, "mean_absolute_difference_in_changes_between_members_as_percent_of_their_mean_size": 7.9}, "HISS against HSE06": {"on_each_member's_sign": {"agree": 3, "disagree": 0}, "on_each_pair's_order": {"agree": 3, "disagree": 0}, "mean_difference": 0.273, "mean_absolute_difference_as_percent_of_the_mean_size": 21.5, "mean_absolute_difference_in_changes_between_members_as_percent_of_their_mean_size": 15.1}, "r²SCAN against HSE06": {"on_each_member's_sign": {"disagree": 0}, "on_each_pair's_order": {"disagree": 0}, "mean_difference": -0.23, "mean_absolute_difference_as_percent_of_the_mean_size": 27.2, "mean_absolute_difference_in_changes_between_members_as_percent_of_their_mean_size": 38.3}}}, {"quantity": "the classical barrier to capturing an electron, in eV, where the level is in the gap and the curves give one under 2.5", "methods_and_checks": ["DFT, in supercells of 120 to 224 sites, with the screened hybrid HSE06, r²SCAN with 1/ε∞ of exact exchange (DD-r²SCAN), the middle-range hybrid HISS and plain r²SCAN. Each has its own band edges and its own curves, along the line between the two charges' minima. A small v is a vacancy. These missed their lab check: half of 16 in HSE06 were 0.12 to 2.3 eV where the measured activation energy is under 0.09, so a high one doesn't show that the real capture is slow."], "members": [{"member": "(+1/0)", "note": "0 is never the stable charge."}, {"member": "(0/-1)", "note": "0 is never the stable charge. Its own record has further notes. HSE06's, DD-r²SCAN's and HISS's rest on an extended curve.", "DD-r²SCAN": 0.04}, {"member": "(-1/-2)", "note": "Its own record has further notes."}]}, {"quantity": "the classical barrier to capturing a hole, in eV, where the level is in the gap and the curves give one under 2.5", "methods_and_checks": ["DFT, in supercells of 120 to 224 sites, with the screened hybrid HSE06, r²SCAN with 1/ε∞ of exact exchange (DD-r²SCAN), the middle-range hybrid HISS and plain r²SCAN. Each has its own band edges and its own curves, along the line between the two charges' minima. A small v is a vacancy. These missed their lab check: half of 16 in HSE06 were 0.12 to 2.3 eV where the measured activation energy is under 0.09, so a high one doesn't show that the real capture is slow."], "members": [{"member": "(+1/0)", "note": "0 is never the stable charge. HSE06's, DD-r²SCAN's and r²SCAN's rest on an extended curve.", "HSE06": 0.05, "DD-r²SCAN": 0.02, "HISS": 0.01}, {"member": "(0/-1)", "note": "0 is never the stable charge. Its own record has further notes. HSE06's is 0.2 to 0.4, by where the extension begins."}, {"member": "(-1/-2)", "note": "Its own record has further notes. HSE06's is 0.2 to 0.4, by where the extension begins. r²SCAN's rests on an extended curve."}]}]}